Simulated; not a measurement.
{"series": "A film of polar (Pca2₁) Hf₀.₅Zr₀.₅O₂ (001), 8 cation planes thick, at the polar bulk's lattice, between two like electrodes, with Zr in place of all the outermost cations at the top face", "what_changes": "both electrodes", "about": "These values are gathered from the members' own records, and the series may have further members that aren't given here. A pair of members is compared in the methods that have both. The methods disagree on it if two put it in opposite orders, each by more than any stated margin, and it's otherwise too close to tell if one is within that margin. Signs are counted likewise. A percentage is null where the mean size is within the margin. Agreement between methods doesn't show that they're right.", "quantities": [{"quantity": "the electron barrier at the top electrode, with the polarisation pointing towards it, with HSE06's band edges, in eV", "methods_and_checks": ["Each is a shorted, periodic stack at 0 K, relaxed in r²SCAN+rVV10 in VASP from one domain, with interfaces that the learned potential PET-MAD proposed. The other methods are single points on that structure. The electrodes are strained onto the film, by amounts and in cells that can differ between members. An alloy is one ordered arrangement. A stack with an electrode of pure Fe, Co or Ni has collinear spin, and any other has no spin, even if it's magnetic. A barrier is the distance from the Fermi level to the film's band edge, extrapolated to its outermost cations along the straight line of the electrostatic potential at its middle's atoms, whose slope is the field. In a polar (001) fluorite that line is fitted with a tail from each face, which falls to 31% a plane, so its field is the one that the middle would have without the faces' distortions. The values with HSE06's edges are r²SCAN+rVV10's, moved by HSE06's shift of the edge in the film's bulk, so for one bulk their changes are r²SCAN+rVV10's own. These ideal interfaces miss our marks against measured ones, which are rough, oxidised and full of defects. Our 52 barriers with HSE06's edges are a mean of 0.6 eV (28%) off, counting three that we couldn't calculate as wholly wrong, and their changes between electrodes 0.47 eV (94%), with 71% of signs right. In GaN the Fermi level always came out too near the valence band, by up to 1.2 eV. In our own tests, HSE06 in the whole stack differed from its edges alone by a mean of 0.15 eV, and by up to 0.7 (25%). An electrode twice as thick moved two stacks' barriers by up to 0.07 eV (3%), and Quantum ESPRESSO matched VASP's PBEsol barriers to a mean of 0.01 eV (under 1%). Faces of nearly the same energy can have very different barriers, and the search can miss a lower one. Between HfO₂, Hf₀.₅Zr₀.₅O₂ and ZrO₂ on one electrode, beyond the usual shift between those films, 30% of the barriers differed by over 0.25 eV (14% of their mean), and the worst by 2.5 eV, which can reverse the change on switching. So such a difference may come from the face that was found, and not from the film or electrode."], "members": [{"member": "Mo(110)", "note": "Its cell has 79 Å², with an electrode strained by up to 3%. The film is reconstructed at the face that the polarisation points towards, which can move a barrier by several tenths of an eV. It has doubts on the k-mesh.", "HSE06's edges on r²SCAN+rVV10's line-up": 2.59}, {"member": "Ti-ended TiN(111)", "note": "Its cell has 79 Å², with an electrode strained by up to 1%. The film is reconstructed at the face that the polarisation points towards, which can move a barrier by several tenths of an eV. It has doubts on spin, a barrier that electrons in the film probably pin and a band edge that may pin a lower method.", "HSE06's edges on r²SCAN+rVV10's line-up": 0.77}, {"member": "W(110)", "note": "Its cell has 79 Å², with an electrode strained by up to 2%.", "HSE06's edges on r²SCAN+rVV10's line-up": 2.53}]}, {"quantity": "the electron barrier at the top electrode, with the polarisation pointing towards it, in eV", "methods_and_checks": ["Each is a shorted, periodic stack at 0 K, relaxed in r²SCAN+rVV10 in VASP from one domain, with interfaces that the learned potential PET-MAD proposed. The other methods are single points on that structure. The electrodes are strained onto the film, by amounts and in cells that can differ between members. An alloy is one ordered arrangement. A stack with an electrode of pure Fe, Co or Ni has collinear spin, and any other has no spin, even if it's magnetic. A barrier is the distance from the Fermi level to the film's band edge, extrapolated to its outermost cations along the straight line of the electrostatic potential at its middle's atoms, whose slope is the field. In a polar (001) fluorite that line is fitted with a tail from each face, which falls to 31% a plane, so its field is the one that the middle would have without the faces' distortions. These ideal interfaces miss our marks against measured ones, which are rough, oxidised and full of defects. Our 52 barriers with HSE06's edges are a mean of 0.6 eV (28%) off, counting three that we couldn't calculate as wholly wrong, and their changes between electrodes 0.47 eV (94%), with 71% of signs right. In GaN the Fermi level always came out too near the valence band, by up to 1.2 eV. In our own tests, HSE06 in the whole stack differed from its edges alone by a mean of 0.15 eV, and by up to 0.7 (25%). An electrode twice as thick moved two stacks' barriers by up to 0.07 eV (3%), and Quantum ESPRESSO matched VASP's PBEsol barriers to a mean of 0.01 eV (under 1%). Faces of nearly the same energy can have very different barriers, and the search can miss a lower one. Between HfO₂, Hf₀.₅Zr₀.₅O₂ and ZrO₂ on one electrode, beyond the usual shift between those films, 30% of the barriers differed by over 0.25 eV (14% of their mean), and the worst by 2.5 eV, which can reverse the change on switching. So such a difference may come from the face that was found, and not from the film or electrode."], "members": [{"member": "Mo(110)", "note": "Its cell has 79 Å², with an electrode strained by up to 3%. The film is reconstructed at the face that the polarisation points towards, which can move a barrier by several tenths of an eV. It has doubts on the k-mesh.", "r²SCAN+rVV10": 2.17, "PBEsol": 1.91, "LDA": 1.85, "RPBE": 1.99, "TASK": 2.54}, {"member": "Ti-ended TiN(111)", "note": "Its cell has 79 Å², with an electrode strained by up to 1%. The film is reconstructed at the face that the polarisation points towards, which can move a barrier by several tenths of an eV. It has doubts on spin, a barrier that electrons in the film probably pin and a band edge that may pin a lower method.", "r²SCAN+rVV10": 0.34, "PBEsol": 0.32, "LDA": 0.31, "RPBE": 0.32, "TASK": 0.38}, {"member": "W(110)", "note": "Its cell has 79 Å², with an electrode strained by up to 2%.", "r²SCAN+rVV10": 2.11, "PBEsol": 1.82, "LDA": 1.75, "RPBE": 1.91, "TASK": 2.48}], "agreement": {"margin": 0.05, "all methods": {"on_each_member's_sign": {"agree": 3, "disagree": 0}, "on_each_pair's_order": {"agree": 3, "disagree": 0}}, "PBEsol against r²SCAN+rVV10": {"on_each_member's_sign": {"agree": 3, "disagree": 0}, "on_each_pair's_order": {"agree": 3, "disagree": 0}, "mean_difference": -0.19, "mean_absolute_difference_as_percent_of_the_mean_size": 12.3, "mean_absolute_difference_in_changes_between_members_as_percent_of_their_mean_size": 14.8}, "LDA against r²SCAN+rVV10": {"on_each_member's_sign": {"agree": 3, "disagree": 0}, "on_each_pair's_order": {"agree": 3, "disagree": 0}, "mean_difference": -0.237, "mean_absolute_difference_as_percent_of_the_mean_size": 15.4, "mean_absolute_difference_in_changes_between_members_as_percent_of_their_mean_size": 18.0}, "RPBE against r²SCAN+rVV10": {"on_each_member's_sign": {"agree": 3, "disagree": 0}, "on_each_pair's_order": {"agree": 3, "disagree": 0}, "mean_difference": -0.133, "mean_absolute_difference_as_percent_of_the_mean_size": 8.7, "mean_absolute_difference_in_changes_between_members_as_percent_of_their_mean_size": 9.8}, "TASK against r²SCAN+rVV10": {"on_each_member's_sign": {"agree": 3, "disagree": 0}, "on_each_pair's_order": {"agree": 3, "disagree": 0}, "mean_difference": 0.26, "mean_absolute_difference_as_percent_of_the_mean_size": 16.9, "mean_absolute_difference_in_changes_between_members_as_percent_of_their_mean_size": 18.0}}}, {"quantity": "the electron barrier at the top electrode, with the polarisation pointing away from it, with HSE06's band edges, in eV", "methods_and_checks": ["Each is a shorted, periodic stack at 0 K, relaxed in r²SCAN+rVV10 in VASP from one domain, with interfaces that the learned potential PET-MAD proposed. The other methods are single points on that structure. The electrodes are strained onto the film, by amounts and in cells that can differ between members. An alloy is one ordered arrangement. A stack with an electrode of pure Fe, Co or Ni has collinear spin, and any other has no spin, even if it's magnetic. A barrier is the distance from the Fermi level to the film's band edge, extrapolated to its outermost cations along the straight line of the electrostatic potential at its middle's atoms, whose slope is the field. In a polar (001) fluorite that line is fitted with a tail from each face, which falls to 31% a plane, so its field is the one that the middle would have without the faces' distortions. The values with HSE06's edges are r²SCAN+rVV10's, moved by HSE06's shift of the edge in the film's bulk, so for one bulk their changes are r²SCAN+rVV10's own. These ideal interfaces miss our marks against measured ones, which are rough, oxidised and full of defects. Our 52 barriers with HSE06's edges are a mean of 0.6 eV (28%) off, counting three that we couldn't calculate as wholly wrong, and their changes between electrodes 0.47 eV (94%), with 71% of signs right. In GaN the Fermi level always came out too near the valence band, by up to 1.2 eV. In our own tests, HSE06 in the whole stack differed from its edges alone by a mean of 0.15 eV, and by up to 0.7 (25%). An electrode twice as thick moved two stacks' barriers by up to 0.07 eV (3%), and Quantum ESPRESSO matched VASP's PBEsol barriers to a mean of 0.01 eV (under 1%). Faces of nearly the same energy can have very different barriers, and the search can miss a lower one. Between HfO₂, Hf₀.₅Zr₀.₅O₂ and ZrO₂ on one electrode, beyond the usual shift between those films, 30% of the barriers differed by over 0.25 eV (14% of their mean), and the worst by 2.5 eV, which can reverse the change on switching. So such a difference may come from the face that was found, and not from the film or electrode."], "members": [{"member": "Mo(110)", "note": "Its cell has 79 Å², with an electrode strained by up to 3%. The film is reconstructed at the face that the polarisation points towards, which can move a barrier by several tenths of an eV. It has doubts on the k-mesh.", "HSE06's edges on r²SCAN+rVV10's line-up": 2.23}, {"member": "Ti-ended TiN(111)", "note": "Its cell has 79 Å², with an electrode strained by up to 1%. The film is reconstructed at the face that the polarisation points towards, which can move a barrier by several tenths of an eV. It has doubts on spin, a barrier that electrons in the film probably pin and a band edge that may pin a lower method.", "HSE06's edges on r²SCAN+rVV10's line-up": 1.4}, {"member": "W(110)", "note": "Its cell has 79 Å², with an electrode strained by up to 2%.", "HSE06's edges on r²SCAN+rVV10's line-up": 2.02}]}, {"quantity": "the electron barrier at the top electrode, with the polarisation pointing away from it, in eV", "methods_and_checks": ["Each is a shorted, periodic stack at 0 K, relaxed in r²SCAN+rVV10 in VASP from one domain, with interfaces that the learned potential PET-MAD proposed. The other methods are single points on that structure. The electrodes are strained onto the film, by amounts and in cells that can differ between members. An alloy is one ordered arrangement. A stack with an electrode of pure Fe, Co or Ni has collinear spin, and any other has no spin, even if it's magnetic. A barrier is the distance from the Fermi level to the film's band edge, extrapolated to its outermost cations along the straight line of the electrostatic potential at its middle's atoms, whose slope is the field. In a polar (001) fluorite that line is fitted with a tail from each face, which falls to 31% a plane, so its field is the one that the middle would have without the faces' distortions. These ideal interfaces miss our marks against measured ones, which are rough, oxidised and full of defects. Our 52 barriers with HSE06's edges are a mean of 0.6 eV (28%) off, counting three that we couldn't calculate as wholly wrong, and their changes between electrodes 0.47 eV (94%), with 71% of signs right. In GaN the Fermi level always came out too near the valence band, by up to 1.2 eV. In our own tests, HSE06 in the whole stack differed from its edges alone by a mean of 0.15 eV, and by up to 0.7 (25%). An electrode twice as thick moved two stacks' barriers by up to 0.07 eV (3%), and Quantum ESPRESSO matched VASP's PBEsol barriers to a mean of 0.01 eV (under 1%). Faces of nearly the same energy can have very different barriers, and the search can miss a lower one. Between HfO₂, Hf₀.₅Zr₀.₅O₂ and ZrO₂ on one electrode, beyond the usual shift between those films, 30% of the barriers differed by over 0.25 eV (14% of their mean), and the worst by 2.5 eV, which can reverse the change on switching. So such a difference may come from the face that was found, and not from the film or electrode."], "members": [{"member": "Mo(110)", "note": "Its cell has 79 Å², with an electrode strained by up to 3%. The film is reconstructed at the face that the polarisation points towards, which can move a barrier by several tenths of an eV. It has doubts on the k-mesh.", "r²SCAN+rVV10": 1.81, "PBEsol": 1.55, "LDA": 1.5, "RPBE": 1.62, "TASK": 2.13}, {"member": "Ti-ended TiN(111)", "note": "Its cell has 79 Å², with an electrode strained by up to 1%. The film is reconstructed at the face that the polarisation points towards, which can move a barrier by several tenths of an eV. It has doubts on spin, a barrier that electrons in the film probably pin and a band edge that may pin a lower method.", "r²SCAN+rVV10": 0.98, "PBEsol": 0.84, "LDA": 0.81, "RPBE": 0.88, "TASK": 1.18}, {"member": "W(110)", "note": "Its cell has 79 Å², with an electrode strained by up to 2%.", "r²SCAN+rVV10": 1.6, "PBEsol": 1.35, "LDA": 1.3, "RPBE": 1.42, "TASK": 1.92}], "agreement": {"margin": 0.05, "all methods": {"on_each_member's_sign": {"agree": 3, "disagree": 0}, "on_each_pair's_order": {"agree": 3, "disagree": 0}}, "PBEsol against r²SCAN+rVV10": {"on_each_member's_sign": {"agree": 3, "disagree": 0}, "on_each_pair's_order": {"agree": 3, "disagree": 0}, "mean_difference": -0.217, "mean_absolute_difference_as_percent_of_the_mean_size": 14.8, "mean_absolute_difference_in_changes_between_members_as_percent_of_their_mean_size": 14.5}, "LDA against r²SCAN+rVV10": {"on_each_member's_sign": {"agree": 3, "disagree": 0}, "on_each_pair's_order": {"agree": 3, "disagree": 0}, "mean_difference": -0.26, "mean_absolute_difference_as_percent_of_the_mean_size": 17.8, "mean_absolute_difference_in_changes_between_members_as_percent_of_their_mean_size": 16.9}, "RPBE against r²SCAN+rVV10": {"on_each_member's_sign": {"agree": 3, "disagree": 0}, "on_each_pair's_order": {"agree": 3, "disagree": 0}, "mean_difference": -0.157, "mean_absolute_difference_as_percent_of_the_mean_size": 10.7, "mean_absolute_difference_in_changes_between_members_as_percent_of_their_mean_size": 10.8}, "TASK against r²SCAN+rVV10": {"on_each_member's_sign": {"agree": 3, "disagree": 0}, "on_each_pair's_order": {"agree": 3, "disagree": 0}, "mean_difference": 0.28, "mean_absolute_difference_as_percent_of_the_mean_size": 19.1, "mean_absolute_difference_in_changes_between_members_as_percent_of_their_mean_size": 14.5}}}, {"quantity": "the upward polarisation in the film's middle, as a share of the bulk's at the same strain, after relaxing from the upward state", "methods_and_checks": ["Each is a shorted, periodic stack at 0 K, relaxed in r²SCAN+rVV10 in VASP from one domain, with interfaces that the learned potential PET-MAD proposed. The other methods are single points on that structure. The electrodes are strained onto the film, by amounts and in cells that can differ between members. An alloy is one ordered arrangement. A stack with an electrode of pure Fe, Co or Ni has collinear spin, and any other has no spin, even if it's magnetic. The barriers' changes on switching also miss our mark. Eight are a mean of 0.7 eV (130%) from measured ones, which is worse than guessing no change. SrRuO₃'s screening length on BaTiO₃ is 2.1 and 3.4 times two measured ones. An electrode twice as thick moved two stacks' changes by 0.05 eV (14 and 10%). Faces of nearly the same energy can have very different barriers, and the search can miss a lower one. Between HfO₂, Hf₀.₅Zr₀.₅O₂ and ZrO₂ on one electrode, beyond the usual shift between those films, 30% of the barriers differed by over 0.25 eV (14% of their mean), and the worst by 2.5 eV, which can reverse the change on switching. So such a difference may come from the face that was found, and not from the film or electrode."], "members": [{"member": "Mo(110)", "note": "Its cell has 79 Å², with an electrode strained by up to 3%. The film is reconstructed at the face that the polarisation points towards, which can move a barrier by several tenths of an eV. It has doubts on the k-mesh.", "r²SCAN+rVV10": 1.08}, {"member": "Ti-ended TiN(111)", "note": "Its cell has 79 Å², with an electrode strained by up to 1%. The film is reconstructed at the face that the polarisation points towards, which can move a barrier by several tenths of an eV. It has doubts on spin, a barrier that electrons in the film probably pin and a band edge that may pin a lower method.", "r²SCAN+rVV10": 0.9}, {"member": "W(110)", "note": "Its cell has 79 Å², with an electrode strained by up to 2%.", "r²SCAN+rVV10": 1.08}]}, {"quantity": "the downward polarisation in the film's middle, as a share of the bulk's at the same strain, after relaxing from the downward state", "methods_and_checks": ["Each is a shorted, periodic stack at 0 K, relaxed in r²SCAN+rVV10 in VASP from one domain, with interfaces that the learned potential PET-MAD proposed. The other methods are single points on that structure. The electrodes are strained onto the film, by amounts and in cells that can differ between members. An alloy is one ordered arrangement. A stack with an electrode of pure Fe, Co or Ni has collinear spin, and any other has no spin, even if it's magnetic. The barriers' changes on switching also miss our mark. Eight are a mean of 0.7 eV (130%) from measured ones, which is worse than guessing no change. SrRuO₃'s screening length on BaTiO₃ is 2.1 and 3.4 times two measured ones. An electrode twice as thick moved two stacks' changes by 0.05 eV (14 and 10%). Faces of nearly the same energy can have very different barriers, and the search can miss a lower one. Between HfO₂, Hf₀.₅Zr₀.₅O₂ and ZrO₂ on one electrode, beyond the usual shift between those films, 30% of the barriers differed by over 0.25 eV (14% of their mean), and the worst by 2.5 eV, which can reverse the change on switching. So such a difference may come from the face that was found, and not from the film or electrode."], "members": [{"member": "Mo(110)", "note": "Its cell has 79 Å², with an electrode strained by up to 3%. The film is reconstructed at the face that the polarisation points towards, which can move a barrier by several tenths of an eV. It has doubts on the k-mesh.", "r²SCAN+rVV10": 0.94}, {"member": "Ti-ended TiN(111)", "note": "Its cell has 79 Å², with an electrode strained by up to 1%. The film is reconstructed at the face that the polarisation points towards, which can move a barrier by several tenths of an eV. It has doubts on spin, a barrier that electrons in the film probably pin and a band edge that may pin a lower method.", "r²SCAN+rVV10": 0.89}, {"member": "W(110)", "note": "Its cell has 79 Å², with an electrode strained by up to 2%.", "r²SCAN+rVV10": 1.07}]}, {"quantity": "the top electrode's electron barrier with the polarisation pointing away from it, less that with it pointing towards it, in eV", "methods_and_checks": ["Each is a shorted, periodic stack at 0 K, relaxed in r²SCAN+rVV10 in VASP from one domain, with interfaces that the learned potential PET-MAD proposed. The other methods are single points on that structure. The electrodes are strained onto the film, by amounts and in cells that can differ between members. An alloy is one ordered arrangement. A stack with an electrode of pure Fe, Co or Ni has collinear spin, and any other has no spin, even if it's magnetic. A barrier is the distance from the Fermi level to the film's band edge, extrapolated to its outermost cations along the straight line of the electrostatic potential at its middle's atoms, whose slope is the field. In a polar (001) fluorite that line is fitted with a tail from each face, which falls to 31% a plane, so its field is the one that the middle would have without the faces' distortions. A cubic electrode on a perovskite starts from one registry in both polarities, and otherwise each polarity has its own lowest interfaces. A change in their bonding can outweigh the imperfect screening, and reverse the sign. The barriers' changes on switching also miss our mark. Eight are a mean of 0.7 eV (130%) from measured ones, which is worse than guessing no change. SrRuO₃'s screening length on BaTiO₃ is 2.1 and 3.4 times two measured ones. An electrode twice as thick moved two stacks' changes by 0.05 eV (14 and 10%). Faces of nearly the same energy can have very different barriers, and the search can miss a lower one. Between HfO₂, Hf₀.₅Zr₀.₅O₂ and ZrO₂ on one electrode, beyond the usual shift between those films, 30% of the barriers differed by over 0.25 eV (14% of their mean), and the worst by 2.5 eV, which can reverse the change on switching. So such a difference may come from the face that was found, and not from the film or electrode."], "members": [{"member": "Mo(110)", "note": "Its cell has 79 Å², with an electrode strained by up to 3%. The film is reconstructed at the face that the polarisation points towards, which can move a barrier by several tenths of an eV. It has doubts on the k-mesh.", "r²SCAN+rVV10": -0.36, "PBEsol": -0.36, "LDA": -0.35, "RPBE": -0.37, "TASK": -0.41}, {"member": "Ti-ended TiN(111)", "note": "Its cell has 79 Å², with an electrode strained by up to 1%. The film is reconstructed at the face that the polarisation points towards, which can move a barrier by several tenths of an eV. It has doubts on spin, a barrier that electrons in the film probably pin and a band edge that may pin a lower method.", "r²SCAN+rVV10": 0.63, "PBEsol": 0.52, "LDA": 0.51, "RPBE": 0.56, "TASK": 0.8}, {"member": "W(110)", "note": "Its cell has 79 Å², with an electrode strained by up to 2%.", "r²SCAN+rVV10": -0.51, "PBEsol": -0.47, "LDA": -0.45, "RPBE": -0.49, "TASK": -0.56}], "agreement": {"margin": 0.05, "all methods": {"on_each_member's_sign": {"agree": 3, "disagree": 0}, "on_each_pair's_order": {"agree": 3, "disagree": 0}}, "PBEsol against r²SCAN+rVV10": {"on_each_member's_sign": {"agree": 3, "disagree": 0}, "on_each_pair's_order": {"agree": 3, "disagree": 0}, "mean_difference": -0.0233, "mean_absolute_difference_as_percent_of_the_mean_size": 10.0, "mean_absolute_difference_in_changes_between_members_as_percent_of_their_mean_size": 13.2}, "LDA against r²SCAN+rVV10": {"on_each_member's_sign": {"agree": 3, "disagree": 0}, "on_each_pair's_order": {"agree": 3, "disagree": 0}, "mean_difference": -0.0167, "mean_absolute_difference_as_percent_of_the_mean_size": 12.7, "mean_absolute_difference_in_changes_between_members_as_percent_of_their_mean_size": 15.8}, "RPBE against r²SCAN+rVV10": {"on_each_member's_sign": {"agree": 3, "disagree": 0}, "on_each_pair's_order": {"agree": 3, "disagree": 0}, "mean_difference": -0.02, "mean_absolute_difference_as_percent_of_the_mean_size": 6.7, "mean_absolute_difference_in_changes_between_members_as_percent_of_their_mean_size": 7.9}, "TASK against r²SCAN+rVV10": {"on_each_member's_sign": {"agree": 3, "disagree": 0}, "on_each_pair's_order": {"agree": 3, "disagree": 0}, "mean_difference": 0.0233, "mean_absolute_difference_as_percent_of_the_mean_size": 18.0, "mean_absolute_difference_in_changes_between_members_as_percent_of_their_mean_size": 19.3}}}, {"quantity": "the top electrode's effective screening length, in Å", "methods_and_checks": ["Each is a shorted, periodic stack at 0 K, relaxed in r²SCAN+rVV10 in VASP from one domain, with interfaces that the learned potential PET-MAD proposed. The other methods are single points on that structure. The electrodes are strained onto the film, by amounts and in cells that can differ between members. An alloy is one ordered arrangement. A stack with an electrode of pure Fe, Co or Ni has collinear spin, and any other has no spin, even if it's magnetic. A barrier is the distance from the Fermi level to the film's band edge, extrapolated to its outermost cations along the straight line of the electrostatic potential at its middle's atoms, whose slope is the field. In a polar (001) fluorite that line is fitted with a tail from each face, which falls to 31% a plane, so its field is the one that the middle would have without the faces' distortions. The effective screening length is ε₀ times the barrier's change on switching, over the displacement field's. A cubic electrode on a perovskite starts from one registry in both polarities, and otherwise each polarity has its own lowest interfaces. A change in their bonding can outweigh the imperfect screening, and reverse the sign. The barriers' changes on switching also miss our mark. Eight are a mean of 0.7 eV (130%) from measured ones, which is worse than guessing no change. SrRuO₃'s screening length on BaTiO₃ is 2.1 and 3.4 times two measured ones. An electrode twice as thick moved two stacks' changes by 0.05 eV (14 and 10%). Faces of nearly the same energy can have very different barriers, and the search can miss a lower one. Between HfO₂, Hf₀.₅Zr₀.₅O₂ and ZrO₂ on one electrode, beyond the usual shift between those films, 30% of the barriers differed by over 0.25 eV (14% of their mean), and the worst by 2.5 eV, which can reverse the change on switching. So such a difference may come from the face that was found, and not from the film or electrode."], "members": [{"member": "Mo(110)", "note": "Its cell has 79 Å², with an electrode strained by up to 3%. The film is reconstructed at the face that the polarisation points towards, which can move a barrier by several tenths of an eV. It has doubts on the k-mesh.", "r²SCAN+rVV10": -0.029}, {"member": "Ti-ended TiN(111)", "note": "Its cell has 79 Å², with an electrode strained by up to 1%. The film is reconstructed at the face that the polarisation points towards, which can move a barrier by several tenths of an eV. It has doubts on spin, a barrier that electrons in the film probably pin and a band edge that may pin a lower method.", "r²SCAN+rVV10": 0.059}, {"member": "W(110)", "note": "Its cell has 79 Å², with an electrode strained by up to 2%.", "r²SCAN+rVV10": -0.038}]}, {"quantity": "the built-in voltage, as the top's electron barrier less the bottom's at no displacement field, in V", "methods_and_checks": ["Each is a shorted, periodic stack at 0 K, relaxed in r²SCAN+rVV10 in VASP from one domain, with interfaces that the learned potential PET-MAD proposed. The other methods are single points on that structure. The electrodes are strained onto the film, by amounts and in cells that can differ between members. An alloy is one ordered arrangement. A stack with an electrode of pure Fe, Co or Ni has collinear spin, and any other has no spin, even if it's magnetic. A barrier is the distance from the Fermi level to the film's band edge, extrapolated to its outermost cations along the straight line of the electrostatic potential at its middle's atoms, whose slope is the field. In a polar (001) fluorite that line is fitted with a tail from each face, which falls to 31% a plane, so its field is the one that the middle would have without the faces' distortions. The four built-in voltages that we checked against measurements were a mean of 1.3 V (about 190%) off, and two had the wrong sign. Faces of nearly the same energy can have very different barriers, and the search can miss a lower one. Between HfO₂, Hf₀.₅Zr₀.₅O₂ and ZrO₂ on one electrode, beyond the usual shift between those films, 30% of the barriers differed by over 0.25 eV (14% of their mean), and the worst by 2.5 eV, which can reverse the change on switching. So such a difference may come from the face that was found, and not from the film or electrode."], "members": [{"member": "Mo(110)", "note": "Its cell has 79 Å², with an electrode strained by up to 3%. The film is reconstructed at the face that the polarisation points towards, which can move a barrier by several tenths of an eV. It has doubts on the k-mesh.", "r²SCAN+rVV10": 0.4, "PBEsol": 0.39, "LDA": 0.38, "RPBE": 0.39, "TASK": 0.43}, {"member": "Ti-ended TiN(111)", "note": "Its cell has 79 Å², with an electrode strained by up to 1%. The film is reconstructed at the face that the polarisation points towards, which can move a barrier by several tenths of an eV. It has doubts on spin, a barrier that electrons in the film probably pin and a band edge that may pin a lower method.", "r²SCAN+rVV10": 0.05, "PBEsol": 0.08, "LDA": 0.08, "RPBE": 0.07, "TASK": 0.0}, {"member": "W(110)", "note": "Its cell has 79 Å², with an electrode strained by up to 2%.", "r²SCAN+rVV10": 0.04, "PBEsol": 0.05, "LDA": 0.04, "RPBE": 0.05, "TASK": 0.04}], "agreement": {"margin": 0.05, "all methods": {"on_each_member's_sign": {"agree": 1, "disagree": 0, "too_close_to_tell": 2}, "on_each_pair's_order": {"agree": 2, "disagree": 0, "too_close_to_tell": 1}}, "PBEsol against r²SCAN+rVV10": {"on_each_member's_sign": {"agree": 1, "disagree": 0, "too_close_to_tell": 2}, "on_each_pair's_order": {"agree": 2, "disagree": 0, "too_close_to_tell": 1}, "mean_difference": 0.01, "mean_absolute_difference_as_percent_of_the_mean_size": 10.2, "mean_absolute_difference_in_changes_between_members_as_percent_of_their_mean_size": 11.1}, "LDA against r²SCAN+rVV10": {"on_each_member's_sign": {"agree": 1, "disagree": 0, "too_close_to_tell": 2}, "on_each_pair's_order": {"agree": 2, "disagree": 0, "too_close_to_tell": 1}, "mean_difference": 0.00333, "mean_absolute_difference_as_percent_of_the_mean_size": 10.2, "mean_absolute_difference_in_changes_between_members_as_percent_of_their_mean_size": 13.9}, "RPBE against r²SCAN+rVV10": {"on_each_member's_sign": {"agree": 1, "disagree": 0, "too_close_to_tell": 2}, "on_each_pair's_order": {"agree": 2, "disagree": 0, "too_close_to_tell": 1}, "mean_difference": 0.00667, "mean_absolute_difference_as_percent_of_the_mean_size": 8.2, "mean_absolute_difference_in_changes_between_members_as_percent_of_their_mean_size": 8.3}, "TASK against r²SCAN+rVV10": {"on_each_member's_sign": {"agree": 1, "disagree": 0, "too_close_to_tell": 2}, "on_each_pair's_order": {"agree": 2, "disagree": 0, "too_close_to_tell": 1}, "mean_difference": -0.00667, "mean_absolute_difference_as_percent_of_the_mean_size": 16.3, "mean_absolute_difference_in_changes_between_members_as_percent_of_their_mean_size": 22.2}}}, {"quantity": "the energy polarised upwards less downwards, in J/m²", "methods_and_checks": ["Each is a shorted, periodic stack at 0 K, relaxed in r²SCAN+rVV10 in VASP from one domain, with interfaces that the learned potential PET-MAD proposed. The other methods are single points on that structure. The electrodes are strained onto the film, by amounts and in cells that can differ between members. An alloy is one ordered arrangement. A stack with an electrode of pure Fe, Co or Ni has collinear spin, and any other has no spin, even if it's magnetic. These energies have no measured values to be checked against. Faces of nearly the same energy can have very different barriers, and the search can miss a lower one. Between HfO₂, Hf₀.₅Zr₀.₅O₂ and ZrO₂ on one electrode, beyond the usual shift between those films, 30% of the barriers differed by over 0.25 eV (14% of their mean), and the worst by 2.5 eV, which can reverse the change on switching. So such a difference may come from the face that was found, and not from the film or electrode."], "members": [{"member": "Mo(110)", "note": "Its cell has 79 Å², with an electrode strained by up to 3%. The film is reconstructed at the face that the polarisation points towards, which can move a barrier by several tenths of an eV. It has doubts on the k-mesh.", "r²SCAN+rVV10": -0.05, "PBEsol": -0.03, "LDA": -0.02, "RPBE": -0.06}, {"member": "Ti-ended TiN(111)", "note": "Its cell has 79 Å², with an electrode strained by up to 1%. The film is reconstructed at the face that the polarisation points towards, which can move a barrier by several tenths of an eV. It has doubts on spin, a barrier that electrons in the film probably pin and a band edge that may pin a lower method.", "r²SCAN+rVV10": 0.07, "PBEsol": 0.1, "LDA": 0.12, "RPBE": 0.06}, {"member": "W(110)", "note": "Its cell has 79 Å², with an electrode strained by up to 2%.", "r²SCAN+rVV10": -0.02, "PBEsol": -0.02, "LDA": -0.02, "RPBE": -0.02}], "agreement": {"margin": 0.03, "all methods": {"on_each_member's_sign": {"agree": 1, "disagree": 0, "too_close_to_tell": 2}, "on_each_pair's_order": {"agree": 2, "disagree": 0, "too_close_to_tell": 1}}, "PBEsol against r²SCAN+rVV10": {"on_each_member's_sign": {"agree": 1, "disagree": 0, "too_close_to_tell": 2}, "on_each_pair's_order": {"agree": 2, "disagree": 0, "too_close_to_tell": 1}, "mean_difference": 0.0167, "mean_absolute_difference_as_percent_of_the_mean_size": 35.7, "mean_absolute_difference_in_changes_between_members_as_percent_of_their_mean_size": 25.0}, "LDA against r²SCAN+rVV10": {"on_each_member's_sign": {"agree": 1, "disagree": 0, "too_close_to_tell": 2}, "on_each_pair's_order": {"agree": 2, "disagree": 0, "too_close_to_tell": 1}, "mean_difference": 0.0267, "mean_absolute_difference_as_percent_of_the_mean_size": 57.1, "mean_absolute_difference_in_changes_between_members_as_percent_of_their_mean_size": 41.7}, "RPBE against r²SCAN+rVV10": {"on_each_member's_sign": {"agree": 2, "disagree": 0, "too_close_to_tell": 1}, "on_each_pair's_order": {"agree": 2, "disagree": 0, "too_close_to_tell": 1}, "mean_difference": -0.00667, "mean_absolute_difference_as_percent_of_the_mean_size": 14.3, "mean_absolute_difference_in_changes_between_members_as_percent_of_their_mean_size": 8.3}}}]}